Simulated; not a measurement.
{"material": "amorphous SiO₂/largely crystalline HfO₂ with an oxide layer of 50% Ga and 50% Ta", "family": "dipole layers between amorphous silica and largely crystalline hafnia", "design": {"dopant": "Ta", "codopant": "Ga", "share": 50}, "added_cations_1e14_per_cm2": {"Ga": 3.63, "Ta": 3.63}, "method": "Learned potentials made this structure. NEP89 quenched the two films, and PET-MAD relaxed them, and then, with every mass set to 25 u, melted the middle of the stack at 5000 K, held it at 3200 K for 4.5 ps, cooled it to 1400 K in 9 ps and then to 100 K, and relaxed it. r²SCAN at 500 eV (PAW, Γ point, dipole correction) then relaxed it for up to 12 steps, towards 0.12 eV/Å. Atoms tagged 0 stayed where the potentials put them, and those tagged 2 moved as one body. The undoped stacks' and crystalline oxides' values were calculated beforehand in the DFT code, with the same PAW files. A threshold shift is the vacuum step of a blank, which is the same stack with a layer of HfO₂, less this stack's.", "check_against_measurements": "This method missed its check: for six elements, differences between mean shifts were 0.32 V off, where 0.25 was allowed and predicting no change gives 0.44. That supports a large change's direction, and not its size. The other quantities are unchecked. No measured shift was compared for Ga.", "limits": "There is no silicon channel, gate metal or fixed charge, and the layer was put at the interface by hand. The potentials have no explicit long-range electrostatics. PET-MAD's energies favour large dipoles more than r²SCAN's do, so it probably exaggerates differences between layers. The slab's free faces can set its gap. The melt's height is fixed by an assumed volume for each oxide, which the added thickness mostly repeats.", "note": "This is one small glass. Its step scatters from glass to glass by 0.6 to 1.2 V, depending on the layer, so only the mean of many is a prediction. A state's shares are as the DFT code divides it among the atoms, and another division would give other shares.", "zero_of_the_shifts": "The blank only adds HfO₂ to HfO₂, which should shift nothing, yet its vacuum step lies 0.26 ± 0.05 V from that of the stack with no layer, for an unknown cause. So the zero of these shifts is unsure by about that much, and those from the blank were mostly more negative than the measured ones.", "threshold_shift_of_all_cells_V": {"mean": 0.022, "standard_error": 0.058, "cells": 127, "mean_from_the_stack_with_no_layer": 0.29}, "r2SCAN": {"vacuum_step_hafnia_less_silica_eV": -1.587, "slab_gap_eV": 3.97, "highest_filled_state_shares": {"Si": 0.01, "O": 0.95, "Hf": 0.02, "Ta": 0.0, "Ga": 0.02}, "lowest_empty_state_shares": {"Si": 0.01, "O": 0.35, "Hf": 0.06, "Ta": 0.58, "Ga": 0.01}, "threshold_shift_V": -0.191, "largest_force_left_eV_per_angstrom": 0.076, "dopants": {"Ga": {"effective_coordination_number": 3.9, "oxygen_bond_angstrom": 1.839, "share_of_its_oxygens_on_Si": 0.53, "share_of_its_oxygens_on_Hf": 0.27}, "Ta": {"effective_coordination_number": 5.08, "oxygen_bond_angstrom": 1.947, "share_of_its_oxygens_on_Si": 0.17, "share_of_its_oxygens_on_Hf": 0.56}}, "Si_O_Si_bridges": 43, "oxygens_on_one_Si": 10, "O_O_bonds": 0}, "structure_from_the_learned_potentials": {"cell_angstrom": [10.5, 10.5, 29.0], "elements": "Si O O Si O O O O O O O O O O Si O O O O Si O Si O Si O O O Si O O Si O Si Si O O O O O Si O O Si Si Si Si Si O O O O O O Si Si O O O Si Si Si Si O O O O O O Si Si O O O O O Hf O O Hf Hf O O O Hf Hf O Hf O Hf O O Hf O O O O O O O O O O Hf Hf O Hf O Hf Hf Hf O O Hf O O O O O O O O Hf O O O O O O Hf O O Hf O Hf Hf O Hf O Hf Hf Hf O O O O O O O O O Ta O O O Ga O O Ga O O Ta O Ta Ga O Ta O Ga", "tags": "011000001100101101111111010100100110011011101011111001101100001100000110122221121212221222111222221221211121111121112211121121211222111122212122111111111111111111111111", "positions_angstrom": [[5.218, 5.362, 7.94], [1.583, 8.188, 12.512], [8.319, 3.752, 9.264], [4.324, 3.213, 6.051], [1.137, 1.319, 5.866], [6.629, 0.207, 6.069], [0.399, 10.289, 8.021], [4.559, 6.758, 7.381], [0.411, 4.441, 9.506], [3.727, 4.573, 20.185], [2.836, 3.386, 5.409], [2.194, 7.564, 6.597], [0.766, 8.844, 10.17], [7.838, 1.337, 8.186], [1.015, 2.955, 9.194], [9.04, 6.291, 9.87], [4.456, 1.588, 6.18], [8.848, 8.951, 9.41], [5.117, 6.851, 11.643], [7.803, 2.497, 12.268], [4.803, 5.388, 9.538], [4.283, 9.964, 9.365], [3.428, 0.55, 10.138], [4.802, 2.995, 12.747], [0.028, 6.51, 5.448], [7.498, 8.051, 11.484], [10.154, 7.907, 7.602], [0.736, 9.35, 11.757], [5.563, 3.87, 5.175], [4.366, 4.037, 7.473], [0.881, 2.657, 15.098], [4.326, 9.26, 6.228], [7.028, 4.199, 5.876], [9.425, 4.926, 9.067], [9.752, 9.478, 12.356], [3.38, 8.829, 8.593], [7.637, 2.713, 6.085], [5.193, 9.279, 10.533], [3.583, 1.931, 12.461], [1.472, 2.885, 6.145], [2.68, 6.07, 11.369], [6.645, 7.379, 9.404], [5.946, 7.91, 10.806], [0.607, 7.782, 6.278], [1.634, 6.566, 12.538], [0.201, 0.11, 6.399], [8.165, 7.616, 9.957], [4.448, 4.304, 11.895], [9.003, 4.738, 14.866], [1.972, 1.512, 15.329], [6.847, 9.491, 14.014], [1.792, 2.91, 7.737], [9.182, 0.542, 6.088], [4.21, 5.616, 11.048], [8.603, 2.138, 9.397], [9.522, 5.233, 7.498], [0.514, 3.12, 13.619], [1.937, 2.562, 10.457], [10.381, 8.952, 8.834], [7.81, 1.194, 6.584], [5.103, 0.162, 6.621], [3.623, 8.076, 7.167], [10.206, 1.992, 9.146], [8.231, 1.649, 10.901], [5.194, 0.178, 8.229], [0.514, 9.245, 5.564], [6.644, 5.122, 7.172], [0.252, 3.848, 5.672], [9.777, 5.136, 5.911], [2.607, 1.333, 11.291], [1.713, 2.142, 18.614], [8.309, 4.967, 5.189], [7.024, 3.077, 16.454], [5.497, 8.374, 22.001], [5.498, 5.656, 21.816], [2.001, 6.91, 23.398], [2.0, 5.656, 21.816], [3.65, 0.282, 17.813], [8.943, 5.732, 19.627], [5.495, 1.654, 23.39], [1.52, 0.278, 11.878], [3.745, 0.362, 23.754], [3.852, 9.635, 20.031], [7.246, 9.492, 22.287], [0.248, 4.247, 22.304], [1.994, 3.13, 22.008], [3.64, 8.615, 17.997], [7.244, 2.802, 23.824], [8.994, 1.655, 23.392], [8.997, 3.133, 22.011], [7.277, 1.578, 19.971], [3.671, 3.158, 18.714], [7.232, 9.621, 20.099], [7.246, 8.056, 23.82], [1.99, 0.406, 21.803], [9.001, 5.661, 21.822], [8.994, 0.408, 21.803], [1.999, 8.377, 22.0], [3.86, 5.533, 15.952], [0.245, 2.801, 23.825], [5.495, 0.404, 21.802], [2.003, 4.734, 18.125], [3.747, 4.244, 22.296], [2.166, 0.39, 19.619], [0.265, 7.014, 19.497], [5.372, 6.063, 19.632], [3.749, 8.058, 23.819], [1.94, 5.85, 19.77], [7.394, 3.056, 18.594], [0.247, 3.394, 17.971], [8.77, 6.938, 17.853], [0.196, 4.443, 20.07], [5.498, 6.908, 23.399], [5.452, 7.642, 18.332], [3.488, 7.052, 19.568], [5.511, 2.276, 18.514], [7.244, 0.36, 23.759], [3.75, 5.613, 23.771], [5.403, 4.725, 18.1], [9.216, 9.461, 18.202], [1.659, 9.352, 18.323], [3.748, 9.493, 22.283], [7.325, 4.399, 20.114], [3.748, 1.706, 20.124], [7.248, 5.613, 23.777], [0.033, 6.739, 16.16], [8.998, 8.379, 22.009], [0.284, 10.24, 20.255], [8.952, 0.359, 19.695], [5.498, 3.129, 22.005], [0.255, 5.614, 23.78], [1.994, 1.654, 23.391], [7.271, 6.908, 19.884], [5.47, 0.579, 19.576], [7.344, 8.387, 18.377], [0.203, 5.884, 12.355], [0.249, 9.495, 22.285], [0.242, 0.36, 23.76], [9.0, 6.912, 23.405], [0.181, 8.063, 17.812], [7.247, 4.247, 22.302], [4.457, 8.661, 16.072], [3.745, 2.802, 23.82], [0.252, 8.057, 23.818], [1.244, 4.051, 15.983], [5.048, 3.538, 14.288], [2.2, 7.3, 17.18], [7.414, 8.202, 16.268], [8.976, 4.455, 18.023], [6.178, 2.406, 12.186], [2.022, 5.839, 15.935], [5.08, 0.725, 15.315], [9.328, 2.034, 18.644], [8.214, 1.948, 13.749], [8.428, 2.954, 15.246], [6.325, 10.128, 17.671], [2.08, 6.213, 14.107], [9.861, 4.502, 13.136], [8.454, 3.972, 12.123], [10.043, 2.372, 16.079], [5.983, 9.635, 15.72], [8.676, 7.32, 14.138], [5.368, 4.295, 16.025], [3.573, 1.255, 16.182], [3.937, 3.016, 16.683], [8.467, 6.507, 15.75], [6.716, 5.643, 15.788], [8.273, 8.812, 13.134]]}, "structure_after_r2SCAN": {"cell_angstrom": [10.5, 10.5, 29.0], "elements": "Si O O Si O O O O O O O O O O Si O O O O Si O Si O Si O O O Si O O Si O Si Si O O O O O Si O O Si Si Si Si Si O O O O O O Si Si O O O Si Si Si Si O O O O O O Si Si O O O O O Hf O O Hf Hf O O O Hf Hf O Hf O Hf O O Hf O O O O O O O O O O Hf Hf O Hf O Hf Hf Hf O O Hf O O O O O O O O Hf O O O O O O Hf O O Hf O Hf Hf O Hf O Hf Hf Hf O O O O O O O O O Ta O O O Ga O O Ga O O Ta O Ta Ga O Ta O Ga", "tags": "011000001100101101111111010100100110011011101011111001101100001100000110122221121212221222111222221221211121111121112211121121211222111122212122111111111111111111111111", "positions_angstrom": [[5.218, 5.362, 7.94], [1.628, 8.058, 12.448], [8.317, 3.728, 9.252], [4.324, 3.213, 6.051], [1.137, 1.319, 5.866], [6.629, 0.207, 6.069], [0.399, 10.289, 8.021], [4.559, 6.758, 7.381], [0.393, 4.443, 9.51], [3.909, 4.223, 19.817], [2.836, 3.386, 5.409], [2.194, 7.564, 6.597], [0.796, 8.769, 10.132], [7.838, 1.337, 8.186], [1.011, 2.968, 9.172], [8.972, 6.286, 9.817], [4.456, 1.588, 6.18], [8.846, 8.971, 9.379], [5.147, 6.848, 11.603], [7.833, 2.352, 12.089], [4.923, 5.352, 9.532], [4.275, 9.969, 9.346], [3.377, 0.579, 10.017], [4.894, 2.886, 12.526], [0.028, 6.51, 5.448], [7.508, 8.019, 11.382], [10.154, 7.907, 7.602], [0.818, 9.259, 11.714], [5.563, 3.87, 5.175], [4.366, 4.037, 7.473], [1.005, 2.339, 14.741], [4.326, 9.26, 6.228], [7.028, 4.199, 5.876], [9.407, 4.913, 9.056], [9.85, 9.432, 12.321], [3.38, 8.829, 8.593], [7.637, 2.713, 6.085], [5.154, 9.308, 10.556], [3.637, 1.869, 12.335], [1.472, 2.885, 6.145], [2.736, 6.033, 11.164], [6.588, 7.475, 9.309], [5.937, 7.941, 10.766], [0.607, 7.782, 6.278], [1.705, 6.436, 12.373], [0.201, 0.11, 6.399], [8.123, 7.628, 9.845], [4.48, 4.286, 11.864], [9.206, 4.466, 14.637], [2.086, 1.186, 14.968], [6.938, 9.279, 13.763], [1.792, 2.91, 7.737], [9.182, 0.542, 6.088], [4.282, 5.593, 11.0], [8.644, 2.122, 9.336], [9.522, 5.233, 7.498], [0.604, 2.825, 13.277], [1.882, 2.545, 10.46], [10.381, 8.952, 8.834], [7.81, 1.194, 6.584], [5.103, 0.162, 6.621], [3.623, 8.076, 7.167], [10.224, 2.005, 9.028], [8.354, 1.498, 10.791], [5.194, 0.178, 8.229], [0.514, 9.245, 5.564], [6.644, 5.122, 7.172], [0.252, 3.848, 5.672], [9.777, 5.136, 5.911], [2.594, 1.3, 11.222], [1.902, 1.79, 18.256], [8.309, 4.967, 5.189], [7.187, 2.761, 16.19], [5.706, 7.984, 21.613], [5.707, 5.265, 21.428], [2.209, 6.519, 23.01], [2.208, 5.266, 21.428], [3.813, -0.036, 17.466], [9.144, 5.384, 19.264], [5.704, 1.264, 23.002], [1.601, 0.181, 11.842], [3.954, -0.029, 23.366], [4.046, 9.283, 19.648], [7.455, 9.102, 21.899], [0.456, 3.856, 21.916], [2.203, 2.739, 21.62], [3.817, 8.269, 17.678], [7.452, 2.411, 23.436], [9.203, 1.264, 23.004], [9.205, 2.742, 21.623], [7.489, 1.197, 19.618], [3.861, 2.794, 18.376], [7.438, 9.25, 19.731], [7.455, 7.666, 23.432], [2.199, 0.015, 21.415], [9.21, 5.27, 21.435], [9.202, 0.017, 21.416], [2.208, 7.986, 21.612], [4.032, 5.226, 15.654], [0.453, 2.41, 23.438], [5.704, 0.013, 21.414], [2.202, 4.378, 17.755], [3.955, 3.854, 21.909], [2.35, 0.048, 19.242], [0.432, 6.665, 19.151], [5.552, 5.731, 19.307], [3.957, 7.667, 23.431], [2.14, 5.53, 19.383], [7.62, 2.684, 18.269], [0.447, 3.048, 17.63], [8.949, 6.602, 17.49], [0.412, 4.082, 19.686], [5.706, 6.518, 23.011], [5.626, 7.287, 17.988], [3.702, 6.721, 19.308], [5.713, 1.957, 18.215], [7.452, -0.031, 23.371], [3.959, 5.222, 23.383], [5.566, 4.412, 17.78], [9.376, 9.122, 17.815], [1.842, 9.038, 17.917], [3.956, 9.102, 21.895], [7.541, 4.036, 19.755], [3.931, 1.345, 19.78], [7.457, 5.222, 23.389], [0.243, 6.456, 15.828], [9.207, 7.988, 21.621], [0.483, 9.832, 19.867], [9.158, -0.01, 19.32], [5.706, 2.738, 21.617], [0.464, 5.223, 23.392], [2.202, 1.264, 23.003], [7.469, 6.548, 19.52], [5.662, 0.24, 19.229], [7.509, 8.033, 18.026], [0.299, 5.716, 12.17], [0.457, 9.104, 21.897], [0.451, -0.031, 23.372], [9.209, 6.521, 23.017], [0.368, 7.749, 17.473], [7.455, 3.856, 21.914], [4.554, 8.318, 15.752], [3.953, 2.412, 23.432], [0.46, 7.667, 23.431], [1.422, 3.711, 15.625], [5.278, 3.274, 14.058], [2.376, 6.873, 17.025], [7.527, 7.882, 15.937], [9.18, 4.107, 17.671], [6.22, 2.324, 11.831], [2.19, 5.501, 15.674], [5.155, 0.396, 14.97], [9.546, 1.679, 18.307], [8.188, 1.715, 13.533], [8.574, 2.706, 14.986], [6.473, 9.806, 17.348], [2.249, 5.972, 13.864], [10.002, 4.28, 12.883], [8.493, 3.827, 12.002], [10.188, 2.053, 15.741], [6.062, 9.34, 15.437], [8.848, 7.067, 13.833], [5.555, 4.029, 15.773], [3.674, 0.95, 15.842], [4.108, 2.683, 16.36], [8.642, 6.231, 15.436], [6.918, 5.325, 15.478], [8.408, 8.63, 12.987]]}, "run_times": ["melt and quench of 2 cells with the learned potential PET-MAD, 64 runs (168 atoms): 1,980 to 5,431 s each on 4 vCPUs (AMD EPYC, Intel Xeon).", "r²SCAN relaxation, 128 runs (168 atoms): 87 to 1,129 s each on 16 vCPUs (AMD EPYC, Intel Xeon).", "HSE06 single point, 4 runs (168 atoms): 411 to 964 s each on 16 vCPUs (AMD EPYC, Intel Xeon)."]}